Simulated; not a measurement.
{"formula": "CaAg2SnSe4", "space_group": "I222", "property": "dielectric response", "method": {"name": "r²SCAN perturbation theory for the field, and r²SCAN+rVV10 finite displacements for the vibrations, at 0 K", "program": "dft", "known_error": "In our tests against measurements, in r²SCAN, electronic permittivities over 5, in transition metals' compounds, were typically 16% too high (12 crystals), and static ones under 20 in those compounds were 13% off (10, mostly measured at room temperature)."}, "notes": ["In our tests on crystals that have gaps under 1.5 eV and no Pb or Bi, the electronic permittivity was up to 40% off.", "The indices and the reflectance, at normal incidence, hold well below the gap and above the vibrations, and the polarisability is by Clausius and Mossotti's relation. A single permittivity is a mean over directions, and the single index and the reflectance follow from the mean electronic permittivity. The principal indices are listed lowest first, and the birefringence is their spread.", "Tensors have x along a and y in the plane of a and b, and a Born tensor is that of the atom at its site's listed position, with a row for each direction of the field.", "The listed frequencies are harmonic, at Γ and transverse, with each degenerate set given once. Stability away from Γ wasn't calculated.", "The static permittivity is for a cell that keeps its shape, so it leaves out any part from a piezoelectric strain.", "The values leave out spin–orbit coupling.", "The remaining notes are on the crystal's structure and ground state.", "r²SCAN+rVV10 puts Cu's and Ag's filled d levels too high, so such a compound's gap is typically 0.6 to 1.1 eV too narrow, and can close."], "caution": "Some of these results are doubtful; see the notes after them.", "values": {"static_permittivity": 15.2, "electronic_permittivity": 7.57, "ionic_permittivity": 7.65, "refractive_index": 2.75, "principal_refractive_indices": [2.507, 2.832, 2.898], "birefringence": 0.391, "reflectance_below_the_gap": 0.218, "electronic_polarisability_Å3_per_formula_unit": 34.0, "static_permittivity_tensor": [[15.4, 0, 0], [0, 10.8, 0], [0, 0, 19.4]], "electronic_permittivity_tensor": [[8.4, 0, 0], [0, 6.29, 0], [0, 0, 8.02]], "born_charges_e": [{"site": "Ag", "mean": 1.09, "tensor": [[1.37, 0, -0.05], [0, 0.49, 0], [-0.16, 0, 1.42]]}, {"site": "Ca", "mean": 2.66, "tensor": [[2.24, 0, 0], [0, 3.2, 0], [0, 0, 2.54]]}, {"site": "Sn", "mean": 2.95, "tensor": [[3.21, 0, 0], [0, 3.03, 0], [0, 0, 2.6]]}, {"site": "Se", "mean": -1.95, "tensor": [[-2.05, -0.13, -0.55], [0.14, -1.8, -0.04], [-0.32, -0.24, -2.0]]}], "infrared_active_frequencies_cm-1": [35, 35, 38, 52, 56, 73, 95, 112, 120, 120, 152, 178, 196, 198, 235, 236, 244], "permittivity_that_each_adds": [0.01, 0.58, 0.26, 2.21, 0.43, 0.34, 0.0, 0.12, 0.87, 0.82, 0.02, 1.05, 0.29, 0.2, 0.16, 0.23, 0.07], "other_optical_frequencies_cm-1": [73, 103, 133, 191], "highest_polar_longitudinal_frequency_cm-1": 253}, "structure": {"cell": {"a": 7.154, "b": 7.429, "c": 7.817}, "sites": [["Ag", "4g", 0, 0.3013, 0], ["Ca", "2b", 0.5, 0, 0], ["Sn", "2c", 0, 0, 0.5], ["Se", "8k", 0.2029, 0.2037, 0.683]], "relaxed_in": "r²SCAN+rVV10", "starting_structure": "a calculated one from the Open Quantum Materials Database"}, "ground_state": {"method": "r²SCAN+rVV10", "program": "dft", "energy_above_hull_meV_per_atom": 69, "magnetic_order": "none"}, "notes_on_the_results": {"notes": ["The least direct gap is only 0.68 eV in r²SCAN+rVV10, whose gaps are usually too narrow, so the electronic permittivity and the figures that grow with it may be too large. In our tests r²SCAN's ε∞ was 7% above measurement in GaAs, but 29% in Cu₂O, whose band edge has d states.", "Of the 7.65 that the ions add to the mean permittivity, 2.21 comes from the vibration at 52 cm⁻¹ (kinetic energy 29% Ca, 29% Se, 25% Sn and 16% Ag), 1.05 from that at 178 cm⁻¹ (83% Ca and 16% Se) and 0.87 from that at 120 cm⁻¹ (54% Se and 44% Ca). The lowest vibration that adds 0.1 or more is at 35 cm⁻¹ (82% Ag and 11% Se), and adds 0.58. The polar vibrations' mean frequency, weighted by what each adds and taken over inverse squares, is 64 cm⁻¹.", "The lowest optical vibration's kinetic energy is 42% Ag, 33% Se and 21% Ca, and the highest one's 54% Se and 43% Sn."]}, "run_times": {"this_property": ["r²SCAN+rVV10 finite-difference Γ-point phonons with their ground state (8 atoms, 192 k-points): 1.7 min on 16 vCPUs (Intel Xeon).", "r²SCAN DFPT permittivity and Born charges with their ground state (8 atoms, 192 k-points, further k-points of its own for the field's response): 33 s on 16 vCPUs (Intel Xeon).", "Together these used 37 vCPU-minutes."]}}